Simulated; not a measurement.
{"formula": "Ni2AuAl2", "space_group": "P4/mbm", "property": "orbital make-up of the electronic states", "method": {"name": "r²SCAN, with Löwdin's projections of the states", "program": "our DFT code", "known_error": "In our tests on 61 crystals, our DFT code and VASP agreed within 0.05 eV on a centre and 1 point on a share nine times in ten, but another choice of orbitals often changes a share by 10 to 60% of itself, and typically moves a centre by 0.1 eV, or by 0.3 for an early metal's d and 0.7 for a metal's p."}, "notes": ["Our DFT code projects the states on free atoms' orbitals, made orthogonal by Löwdin's method, and our own script averages over energy, so counts and shares are approximate.", "A shell's centre is the mean energy of the middle 80% of its filled states, over all its element's atoms, and its marks are the means around their 10% and 90% points. Its count includes its share of the bonds, so a formally empty shell has one too.", "Energies are from the Fermi level, and states are counted down to −12 eV, or −17 for Al 3p. A shell may have gaps between its marks, so its centre is a mean and needn't be a level. Weight in a distant band can pull a mark far out, and the centre too.", "Densities of states are of both spins, and are converged to about 5%, except beside narrow peaks and in dips. Those at the Fermi level are averaged over about 0.1 eV, so beside a steep edge they take in its tail.", "The rest of the states lies in shells that aren't named, such as most elements' outer s, or in no orbital, as between the atoms. Most metals' empty p shells aren't projected on, so their neighbours' counts and shares take in part of that weight.", "These states are calculated without spin–orbit coupling, which would split Au 5d."], "structure": {"cell": {"a": 6.896, "c": 2.75}, "sites": [["Ni", "4g", 0.1319, 0.6319, 0], ["Au", "2a", 0, 0, 0], ["Al", "4h", 0.3375, 0.8375, 0.5]], "relaxed_in": "r²SCAN", "starting_structure": "a calculated one from the Alexandria database"}, "values": {"filled_shells": {"Ni 3d": {"electrons_per_atom": 9.0, "centre_eV": -2.1, "lower_mark_eV": -3.8, "upper_mark_eV": -1.1}, "Au 5d": {"electrons_per_atom": 9.6, "centre_eV": -5.24, "lower_mark_eV": -6.9, "upper_mark_eV": -2.8}, "Al 3p": {"electrons_per_atom": 2.5, "centre_eV": -4.26, "lower_mark_eV": -8.1, "upper_mark_eV": -0.9}}, "states_at_the_fermi_level_per_eV_per_atom": 0.4, "mean_states_per_eV_per_atom_in_ranges_from_the_fermi_level": {"−1.5 to 0 eV": 0.78, "−0.3 to 0 eV": 0.38, "0 to 0.3 eV": 0.32, "0 to 1.5 eV": 0.21}, "shares_at_the_fermi_level_percent": {"Ni 3d": 52, "Al 3p": 28, "Au 5d": 6, "the rest": 14}, "states_at_the_fermi_level_per_eV_per_atom_of_its_element": {"Ni 3d": 0.52, "Au 5d": 0.12, "Al 3p": 0.28}}, "ground_state": {"method": "r²SCAN", "program": "our DFT code", "energy_above_hull_meV_per_atom": 74, "magnetic_order": "none"}, "notes_on_the_results": {"notes": ["Within 1.5 eV of the Fermi level the density of states, per eV and atom and averaged over about 0.1 eV, is highest (2.40) at the lower end of that range. Within 1.5 eV of the Fermi level it is lowest (0.14) at +1.20 eV."]}, "run_times": {"this_property": ["Our DFT code, r²SCAN single point with density of states (10 atoms, 325 k-points, 2,400-point k-mesh for the density of states): 14 s on 16 vCPUs (AMD EPYC)."]}}